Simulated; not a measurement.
{"formula": "Sr4Mg3", "space_group": "I4/mmm", "property": "orbital make-up of the electronic states", "method": {"name": "r²SCAN, with Löwdin's projections of the states", "program": "our DFT code", "known_error": "In our tests on 61 crystals, our DFT code and VASP agreed within 0.05 eV on a centre and 1 point on a share nine times in ten, but another choice of orbitals often changes a share by 10 to 60% of itself, and typically moves a centre by 0.1 eV, or by 0.3 for an early metal's d and 0.7 for a metal's p."}, "notes": ["Our DFT code projects the states on free atoms' orbitals, made orthogonal by Löwdin's method, and our own script averages over energy, so counts and shares are approximate.", "Densities of states are of both spins, and are converged to about 5%, except beside narrow peaks and in dips. Those at the Fermi level are averaged over about 0.1 eV, so beside a steep edge they take in its tail.", "The rest of the states lies in shells that aren't named, such as most elements' outer s, or in no orbital, as between the atoms. Most metals' empty p shells aren't projected on, so their neighbours' counts and shares take in part of that weight.", "The empty d shell of Sr is projected on for the shares, and not for the counts.", "The d shell of Sr is wide enough to take in part of the neighbours' states, so its weight at the Fermi level can be too high."], "structure": {"cell": {"a": 4.101, "c": 33.468}, "sites": [["Sr", "4e", 0, 0, 0.1617], ["Sr", "4e", 0, 0, 0.4361], ["Mg", "2a", 0, 0, 0], ["Mg", "4e", 0, 0, 0.2713]], "relaxed_in": "r²SCAN", "starting_structure": "a calculated one from the Alexandria database"}, "values": {"states_at_the_fermi_level_per_eV_per_atom": 0.9, "mean_states_per_eV_per_atom_in_ranges_from_the_fermi_level": {"−1.5 to 0 eV": 0.66, "−0.3 to 0 eV": 0.82, "0 to 0.3 eV": 0.79, "0 to 1.5 eV": 1.0}, "shares_at_the_fermi_level_percent": {"Sr 4d": 65, "the rest": 35}, "states_at_the_fermi_level_per_eV_per_atom_of_its_element": {"Sr 4d": 1.03}}, "ground_state": {"method": "r²SCAN", "program": "our DFT code", "energy_above_hull_meV_per_atom": 61, "magnetic_order": "none"}, "notes_on_the_results": {"notes": ["This analysis names no shell of its elements.", "Within 1.5 eV of the Fermi level the density of states, per eV and atom and averaged over about 0.1 eV, is highest (1.26) at +1.45 eV. Within 1.5 eV of the Fermi level it is lowest (0.45) at the lower end of that range."]}, "run_times": {"this_property": ["Our DFT code, r²SCAN single point with density of states (7 atoms, 9×9×9 k-mesh, 16×16×16 k-mesh for the density of states): 29 s on 16 vCPUs (AMD EPYC)."]}}